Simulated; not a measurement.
{"formula": "ZnSe2O5", "space_group": "Pbcn", "property": "point defect", "of": {"defect": "F on O's site", "site": ["O", "4c", 0, 0.4309, 0.25]}, "method": {"name": "DD-RSH-CAM supercell at one k-point, with the atoms held where r²SCAN left them after a search in PBEsol, and corrected for its size", "program": "VASP 6.6.1, with our DFT code for the band gap and the permittivities, and pydefect 0.10.1 for the correction", "known_error": "Seventeen donors' levels were 0.19 eV from measured ones on average, but the six deeper than 0.1 eV were 0.4 off and the worst 1.7."}, "notes": ["Only the nearest neighbours are listed, so longer bonds may be left out.", "In our tests on nine oxides of Zn, Cd or main-group metals, DD-RSH-CAM's gap was always wider than the measured one, by 0.7 eV on average. So this gap may be too wide, and levels may lie nearer one edge or both than is given.", "The remaining notes are on the crystal's structure and ground state.", "The gap in r²SCAN is typically 20 to 30% too narrow, by our tests."], "caution": "Some of these results are doubtful; see the notes after them.", "values": {"host_band_gap_eV": 5.61, "stable_charges": [1, 0, -1], "transition_levels": [{"charges": "+1/0", "above_valence_band_eV": 3.15, "below_conduction_band_eV": 2.46}, {"charges": "0/-1", "above_valence_band_eV": 3.57, "below_conduction_band_eV": 2.05}]}, "structure": {"cell": {"a": 6.801, "b": 10.436, "c": 6.055}, "sites": [["Zn", "4c", 0, 0.0597, 0.25], ["Se", "8d", 0.1319, 0.3453, 0.0296], ["O", "4c", 0, 0.4309, 0.25], ["O", "8d", 0.1579, 0.0668, 0.5448], ["O", "8d", 0.1951, 0.2097, 0.1569]], "relaxed_in": "r²SCAN", "starting_structure": "a calculated one from the Materials Project"}, "ground_state": {"method": "r²SCAN", "program": "our DFT code", "energy_above_hull_meV_per_atom": 0, "magnetic_order": "none"}, "notes_on_the_results": {"notes": ["Charges from +1 to −1 were calculated, in a supercell of 128 atoms whose images lie 12.5 Å apart. There, at one mean-value k-point, away from Γ, VASP relaxed 13 defect structures with PBEsol, and then, with r²SCAN, the best at each charge that the defect held. A relaxation stops, often at its first step in the second functional, once it is predicted to gain under 4 meV more in the first or 8 meV in the second, and that gain is counted. One that runs out of steps may have up to 50 meV left. The size correction (after Kumagai and Oba) uses a static permittivity of 9.5 to 15.0 by axis. Of three sites it is on the one that is lowest at a charge of +1, by 0.01 and 0.19 eV in PBEsol. Its other charges were started only there, and on another site its levels may differ.", "VASP then ran DD-RSH-CAM on three of the defect's structures and on the perfect cell, with the atoms held. Those are the states that were stable in r²SCAN or might become so, and the hybrid hasn't tested any other charge. The valence-band top is the perfect cell's highest level, moved by r²SCAN's step from its k-point to the true top, and the gap of 5.6 eV is DD-RSH-CAM's by our DFT code. DD-RSH-CAM's share of exact exchange falls from 100% at short range to 26% at long range, which is the inverse of the crystal's electronic permittivity, and is half way between at 0.4 Å.", "As the Fermi level rises through the gap, the defect's charge goes from +1 to 0, then −1. (+1/0) lies 3.15 eV above the valence-band top and 2.46 eV below the conduction-band bottom. (0/−1) lies 3.57 eV above the valence-band top and 2.05 eV below the conduction-band bottom.", "Counting from the valence-band top, the study from r²SCAN's energies, in HSE06's gap of 4.4 eV, has (+1/0) at 2.47 eV; (0/−1) at 2.56 eV. That puts (+1/0) 1.94 eV and (0/−1) 1.85 eV below HSE06's conduction-band bottom.", "At a charge of +1, it has 2 Se at 1.98 to 2.28 Å, where O had 2 Se at 1.84 Å. At a charge of 0, with one unpaired electron and 62% of the atoms' spin on one Se, it has 1 Se at 1.85 Å, where O had 2 Se at 1.84 Å (of which 1 Se is now 2.65 Å away), and lies 0.6 Å off the site. At a charge of −1, it has 1 Se at 1.80 Å, where O had 2 Se at 1.84 Å (of which 1 Se is now 2.95 Å away), and lies 0.4 Å off the site, and one Se atom has moved 1.0 Å away from the defect's site.", "At a charge of −1, DD-RSH-CAM leaves a force of 1.9 eV/Å, net of any in the perfect cell, on an atom, so that state might gain up to some tenths of an eV by relaxing."]}, "run_times": {"this_property": ["Our DFT code, r²SCAN DFPT permittivity and Born charges with their ground state (32 atoms, 24 k-points, further k-points of its own for the field's response): 30 s on 16 vCPUs (AMD EPYC).", "Our DFT code, RPA@r²SCAN dielectric matrix at one q-point with its ground state (32 atoms, 2 k-points, 1,793 empty bands, 150 eV screening cutoff): 82 s on 16 vCPUs (AMD EPYC).", "Our DFT code, DD-RSH-CAM single point (32 atoms, 18 k-points): 3.9 min on 16 vCPUs (AMD EPYC).", "Our DFT code, DD-RSH-CAM's screened stand-in single point with band energies (32 atoms, 18 k-points, bands at 1 k-point): 3.2 min on 16 vCPUs (AMD EPYC).", "Our DFT code, r²SCAN single point (32 atoms, 24 k-points): 18 s on 4 vCPUs (AMD EPYC).", "Our DFT code, HSE06 single point with band energies (32 atoms, 18 k-points, bands at 1 k-point): 2.3 min on 16 vCPUs (AMD EPYC).", "Our DFT code, r²SCAN single point with band energies (32 atoms, 75 k-points, bands at 4 k-points): 12 s on 16 vCPUs (AMD EPYC).", "Our DFT code, r²SCAN DFPT Γ-point phonons, permittivity and Born charges with their ground state (32 atoms, 24 k-points, further k-points of its own for the field's response): 1.7 min on 16 vCPUs (AMD EPYC).", "pydefect, finite-size charge corrections, 14 runs: 2 to 3 s each on 4 vCPUs, summing to 35 s.", "Its runs, timed or not, include those on the perfect crystal, and the semilocal search for the defect's structures."]}}